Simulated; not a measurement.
{"formula": "BiB2O4F", "space_group": "P3_2", "property": "point defect", "of": {"defect": "Co on Bi's site"}, "method": {"name": "r²SCAN supercell at one k-point, searched from several starting structures in PBEsol, corrected for its size, and set against HSE06's band edges", "program": "VASP 6.6.1, with our DFT code for the band edges and the permittivity, and pydefect 0.10.1 for the correction", "known_error": "Twenty-nine levels of Ti to Cu, nearly all in tetrahedral semiconductors, were 0.2 eV from measured ones on average, but both in gaps of over 3.5 eV were 0.8 too high; formation energies were 0.5 eV off for Schottky and Frenkel pairs, nearly all in halides, and a like calculation of neutral oxygen vacancies was 0.8 eV off."}, "notes": ["Charges from +2 to −2 were calculated, in a supercell of 72 atoms whose images lie 9.3 Å apart. There, at one mean-value k-point, away from Γ, VASP relaxed 26 defect structures with PBEsol, and then, with r²SCAN, the best at each charge that the defect held. A relaxation stops, often at its first step in the second functional, once it is predicted to gain under 4 meV more in the first or 8 meV in the second, and that gain is counted. One that runs out of steps may have up to 50 meV left. The size correction (after Kumagai and Oba) uses a static permittivity of 12.3 to 14.9 by axis.", "The band edges are HSE06's, by our DFT code, 6.0 eV apart. Aligned by the mean electrostatic potential, HSE06's valence-band top lies 0.77 eV below r²SCAN's, and its conduction-band bottom 0.26 eV above r²SCAN's, whose gap is 4.92 eV with the supercell's settings. These values leave out spin–orbit coupling, which narrows the ground state's gap by 0.91 eV. Unless it is said below, a deep level stays put while those edges move, so its depth changes by that edge's shift.", "An electron that might trap itself beside it wasn't sought. Only the nearest neighbours are listed, so longer bonds may be left out.", "The remaining notes are on the crystal's structure and ground state.", "With spin–orbit coupling a gap in r²SCAN is usually too narrow, so it needn't be nearer the real one than the gap without."], "caution": "Some of these results are doubtful; see the notes after them.", "values": {"stable_charges": null, "transition_levels": null, "formation_energy_with_fermi_level_at_valence_band_top_eV": null, "formation_energy_with_fermi_level_in_mid_gap_eV": null}, "structure": {"cell": {"a": 6.722, "c": 6.47}, "sites": [["Bi", "3a", 0.0393, 0.4331, 0], ["B", "3a", 0.017, 0.3965, 0.4506], ["B", "3a", 0.0237, 0.9035, 0.0018], ["O", "3a", 0.0375, 0.0946, 0.886], ["O", "3a", 0.149, 0.5914, 0.3149], ["O", "3a", 0.1529, 0.3528, 0.6007], ["O", "3a", 0.3108, 0.1089, 0.6404], ["F", "3a", 0.5763, 0.1445, 0.9025]], "relaxed_in": "r²SCAN", "starting_structure": "a measured one from the Crystallography Open Database"}, "ground_state": {"method": "r²SCAN", "program": "our DFT code", "energy_above_hull_meV_per_atom": 0, "magnetic_order": "none"}, "notes_on_the_results": {"notes": ["The defect's levels aren't settled, since at a charge of +2 a run didn't finish or didn't settle.", "The study goes on without counting those runs of the defect, so none of the numbers below is settled. As the Fermi level rises through the gap, the defect's charge goes from +1 to 0, then −1, then −2. (+1/0) lies 0.71 eV above the valence-band top and 5.24 eV below the conduction-band bottom. (0/−1) lies 2.12 eV above the valence-band top and 3.83 eV below the conduction-band bottom. (−1/−2) lies 5.24 eV above the valence-band top and 0.71 eV below the conduction-band bottom.", "At a charge of 0, with two unpaired electrons and 92% of the atoms' spin on one Co, it has 4 O at 1.81 to 1.92 Å, where Bi had 5 O at 2.19 to 2.47 Å (of which 1 O is now 3.15 Å away), and lies 1.0 Å off the site. At a charge of −1, with three unpaired electrons and 92% of the atoms' spin on one Co, it has 4 O at 1.95 to 2.08 Å, where Bi had 5 O at 2.19 to 2.47 Å (of which 1 O is now 2.98 Å away), and lies 0.8 Å off the site. At a charge of +1, with three unpaired electrons and 75% of the atoms' spin on one Co, it has 4 O at 1.75 to 1.91 Å, where Bi had 5 O at 2.19 to 2.47 Å (of which 1 O is now 3.34 Å away), and lies 1.2 Å off the site. At a charge of −2, with two unpaired electrons and 94% of the atoms' spin on one Co, it has 4 O at 2.00 to 2.22 Å, where Bi had 5 O at 2.19 to 2.47 Å (of which 1 O is now 3.13 Å away), and lies 0.9 Å off the site.", "Formation energy, not settled: 0.64 eV with the Fermi level in mid-gap (0.78 eV at the valence-band top and −3.04 eV at the conduction-band bottom), under the conditions of growth that favour the defect most, with chemical potentials, counted from the elements at 0 K, of −1.72 eV for Co and −2.49 eV for Bi, in equilibrium with O₂ gas at 1000 K and 1 bar, solid BiF₃ from the Materials Project, solid B₂O₃ from the Materials Project and solid Co₃O₄ from the Materials Project. Where the energy is below zero, the defect would form until it had moved the Fermi level.", "At a charge of 0 the defect can capture an electron from the conduction-band bottom, which frees 3.83 eV. Its luminescence isn't settled, since its levels aren't, so these numbers are only for information. The atoms then move, by 3.4 amu^½ Å in mass-weighted distance, and give 1.37 eV to phonons, so the emission peaks at 2.46 eV. Of that relaxation, 0.42 eV is the correction for the cell's size, mostly for the ions' polarisation beyond it. The motion and its forces are only those within the cell. By the forces that set off that motion, the phonons' mean energy is 82 meV, and so the Huang–Rhys factor is 17. That makes the band 0.79 eV wide at half its height in the cold, and 0.82 eV at 300 K. The two states' parabolas cross 1.1 eV up, which is the classical barrier to capture without light. Any error in HSE06's gap passes into these energies.", "At a charge of +2 at least one starting structure didn't settle, or rearranged the whole cell, and is left out. Where Co has a partly filled d or f shell, its levels are less sure, since r²SCAN misplaces such a shell. At a charge of +2 a state with four unpaired electrons lay lowest in PBEsol, but had some of its charge in a band. So the one that was kept, with no unpaired electrons, may be an excited state, and that charge more stable than it seems.", "The remaining notes are on the crystal's structure and ground state.", "Without spin–orbit coupling, a wide gap in r²SCAN of an oxide of Bi is typically within about 10% of the measured edge of absorption."]}, "run_times": {"this_property": ["Our DFT code, r²SCAN single point (24 atoms, 4×4×4 k-mesh): 18 s on 4 vCPUs (AMD EPYC).", "Our DFT code, HSE06 single point with band energies (24 atoms, 3×3×3 k-mesh, bands at 4 k-points): 93 s on 16 vCPUs (AMD EPYC).", "Our DFT code, r²SCAN single point with band energies (24 atoms, 96 k-points, bands at 4 k-points): 23 s on 4 vCPUs (AMD EPYC).", "Our DFT code, r²SCAN DFPT Γ-point phonons, permittivity and Born charges with their ground state (24 atoms, 4×4×4 k-mesh, further k-points of its own for the field's response): 48 s on 16 vCPUs (AMD EPYC).", "pydefect, finite-size charge corrections, 28 runs: 2 to 3 s each on 4 vCPUs, summing to 61 s.", "Its runs, timed or not, include those on the perfect crystal, and any on an element, but not those behind its hull of competing phases."]}}